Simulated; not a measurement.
{"formula": "CaF2", "space_group": "Pnma", "property": "point defect", "of": {"defect": "Gd on Ca's site"}, "method": {"name": "HSE06 supercell at one k-point, with the atoms held where r²SCAN left them after a search in PBEsol, and corrected for its size, with the 4f electrons of Gd held in the core, as many as Gd³⁺ has", "program": "VASP 6.6.1, with our DFT code for the band gap and the permittivities, and pydefect 0.10.1 for the correction", "known_error": "This sort of defect wasn't checked systematically, but donors' levels deeper than 0.1 eV were 0.3 eV from measured ones on average, and anion vacancies' 0.5 eV; any level at which the 4f shell of Gd gains or loses an electron is missing, and so is any charge that needs one."}, "notes": ["Charges from +1 to −3 were calculated, in a supercell of 72 atoms whose images lie 9.8 Å apart. There, at one mean-value k-point, away from Γ, VASP relaxed 19 defect structures with PBEsol, and then, with r²SCAN, the best at each charge that the defect held. A relaxation stops, often at its first step in the second functional, once it is predicted to gain under 4 meV more in the first or 8 meV in the second, and that gain is counted. One that runs out of steps may have up to 50 meV left. The size correction (after Kumagai and Oba) uses a static permittivity of 10.0 to 11.6 by axis.", "Only the nearest neighbours are listed, so longer bonds may be left out.", "The remaining notes are on the crystal's structure and ground state.", "A real form can lie above another if it is made at high pressure or temperature. DFT can also misrank two forms, as r²SCAN puts rutile above anatase, and hcp Co above bcc.", "The gap of a halide in r²SCAN is typically 25 to 35% too narrow, by our tests."], "caution": "Some of these results are doubtful; see the notes after them.", "structure": {"cell": {"a": 5.927, "b": 3.563, "c": 6.972}, "sites": [["Ca", "4c", 0.2492, 0.25, 0.111], ["F", "4c", 0.3573, 0.25, 0.426], ["F", "4c", 0.479, 0.25, 0.8355]], "relaxed_in": "r²SCAN", "starting_structure": "a calculated one from the Materials Project"}, "values": {"host_band_gap_eV": 10.02, "stable_charges": [1, 0, -1, -2], "transition_levels": [{"charges": "+1/0", "above_valence_band_eV": 9.32, "below_conduction_band_eV": 0.7}, {"charges": "0/-1", "above_valence_band_eV": 9.52, "below_conduction_band_eV": 0.5}, {"charges": "-1/-2", "above_valence_band_eV": 9.94, "below_conduction_band_eV": 0.08}]}, "ground_state": {"method": "r²SCAN", "program": "our DFT code", "energy_above_hull_meV_per_atom": 35, "magnetic_order": "none"}, "notes_on_the_results": {"notes": ["VASP then ran HSE06 on five of the defect's structures and on the perfect cell, with the atoms held. Those are the states that were stable in r²SCAN or might become so, and the hybrid hasn't tested any other charge. The valence-band top is the perfect cell's highest level, moved by r²SCAN's step from its k-point to the true top, and the gap of 10.0 eV is HSE06's by our DFT code.", "As the Fermi level rises through the gap, the defect's charge goes from +1 to 0, then −1, then −2. (+1/0) lies 9.32 eV above the valence-band top and 0.70 eV below the conduction-band bottom. (0/−1) lies 9.52 eV above the valence-band top and 0.50 eV below the conduction-band bottom. (−1/−2) lies 9.94 eV above the valence-band top and 0.08 eV below the conduction-band bottom.", "Counting from the valence-band top, the study from r²SCAN's energies, in the same gap, has (+1/0) at 9.20 eV; (0/−1) at 9.48 eV; (−1/−2) at 9.78 eV.", "At a charge of +1, it has 9 F at 2.27 to 2.48 Å, where Ca had 9 F at 2.29 to 2.73 Å. At a charge of 0, with one unpaired electron and 75% of the atoms' spin on one Gd, it has 8 F at 2.26 to 2.58 Å, where Ca had 9 F at 2.29 to 2.73 Å (of which 1 F is now 2.84 Å away), and lies 0.3 Å off the site. At a charge of −1, it has 6 F at 2.23 to 2.44 Å, where Ca had 9 F at 2.29 to 2.73 Å (of which 3 F are now 2.97 to 3.14 Å away), and lies 0.3 Å off the site. At a charge of −2, with one unpaired electron and 57% of the atoms' spin on one Gd, it has 6 F at 2.28 to 2.52 Å, where Ca had 9 F at 2.29 to 2.73 Å (of which 3 F are now 3.01 to 3.36 Å away), and lies 0.4 Å off the site.", "The 4f electrons of Gd are held in the core, so any band edge, level or trapping that they would bring is left out. That near the conduction-band bottom, and at so high a charge, (−1/−2) may not lie in the gap at all, given the error of the correction for the cell's size.", "The charge 0 is stable by only 0.10 eV, which is within this method's error, so it may not be stable at all. In the study in r²SCAN, the last electron at a charge of −1 and −2 is bound hardly more deeply, if at all, than one that traps itself in the perfect crystal, which gains 0.62 eV with its self-interaction avoided. So it may belong or pass to the host, and those charges may not be stable. HSE06 often makes so wide a gap too narrow, by a few tenths of an eV or, in the widest, by over 2 eV, so levels may lie further from one edge or both than is given, and one just inside the true gap may be missed.", "The remaining notes are on the crystal's structure and ground state.", "The crystal lies 35 meV per atom above another structure of this formula, a measured one (COD 2300449) in space group Fm-3m."]}, "run_times": {"this_property": ["Our DFT code, r²SCAN single point (12 atoms, 60 k-points): 6 s on 4 vCPUs (AMD EPYC).", "Our DFT code, HSE06 single point (12 atoms, 32 k-points): 14 s on 16 vCPUs (AMD EPYC).", "Our DFT code, r²SCAN single point with band energies (12 atoms, 160 k-points, bands at 4 k-points): 9 s on 4 vCPUs (AMD EPYC).", "Our DFT code, r²SCAN DFPT Γ-point phonons, permittivity and Born charges with their ground state (12 atoms, 60 k-points, further k-points of its own for the field's response): 15 s on 16 vCPUs (AMD EPYC).", "pydefect, finite-size charge corrections, 24 runs: 2 to 3 s each on 4 vCPUs, summing to 50 s.", "Its runs, timed or not, include those on the perfect crystal, and the semilocal search for the defect's structures."]}}